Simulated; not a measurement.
{"formula": "Ba2Ge2Te5", "space_group": "Pna2_1", "property": "point defect", "of": {"defect": "O on Te's site", "site": ["Te", "4a", 0.0551, 0.6774, 0.9483]}, "method": {"name": "HSE06 supercell at one k-point, with the atoms held where r²SCAN+rVV10 left them after a search in PBEsol, and corrected for its size", "program": "VASP 6.6.1, with our DFT code for the band gap and the permittivities, and pydefect 0.10.1 for the correction"}, "notes": ["An electron that might trap itself beside it wasn't sought. Only the nearest neighbours are listed, so longer bonds may be left out.", "The remaining notes are on the crystal's structure and ground state.", "Without spin–orbit coupling, a narrow gap in r²SCAN+rVV10 of a compound of Sb, Te, Hg or Tl can be too wide as well as too narrow."], "structure": {"cell": {"a": 13.426, "b": 9.211, "c": 9.993}, "sites": [["Ba", "4a", 0.1658, 0.1044, 0], ["Ba", "4a", 0.181, 0.0613, 0.4829], ["Ge", "4a", 0.0223, 0.3213, 0.6901], ["Ge", "4a", 0.0634, 0.5246, 0.3563], ["Te", "4a", 0.0044, 0.9545, 0.2382], ["Te", "4a", 0.0551, 0.6774, 0.9483], ["Te", "4a", 0.0811, 0.7013, 0.5549], ["Te", "4a", 0.2116, 0.3766, 0.2624], ["Te", "4a", 0.2151, 0.3441, 0.7178]], "relaxed_in": "r²SCAN+rVV10", "starting_structure": "a calculated one from the Materials Project"}, "values": {"host_band_gap_eV": 1.35, "stable_charges": [0], "transition_levels": []}, "ground_state": {"method": "r²SCAN+rVV10", "program": "our DFT code", "energy_above_hull_meV_per_atom": 0, "magnetic_order": "none"}, "notes_on_the_results": {"notes": ["Charges from +2 to −2 were calculated, in a supercell of 72 atoms whose images lie 13.6 Å apart. There, at one mean-value k-point, away from Γ, VASP relaxed 20 defect structures with PBEsol, and then, with r²SCAN+rVV10, the best at each charge that the defect held. A relaxation stops, often at its first step in the second functional, once it is predicted to gain under 4 meV more in the first or 8 meV in the second, and that gain is counted. One that runs out of steps may have up to 50 meV left. The size correction (after Kumagai and Oba) uses a static permittivity of 13.5 to 14.6 by axis. Of three sites it is on the one that is lowest at a charge of 0, by 0.12 and 0.21 eV in PBEsol. Its other charges were started only there, and on another site its levels may differ. Of the five sites that Te has, only three were calculated.", "VASP then ran HSE06 on four of the defect's structures and on the perfect cell, with the atoms held. Those are the states that were stable in r²SCAN or might become so, and the hybrid hasn't tested any other charge. The valence-band top is the perfect cell's highest level, moved by r²SCAN's step from its k-point to the true top, and the gap of 1.3 eV is HSE06's by our DFT code. These values leave out spin–orbit coupling, which narrows the ground state's gap by 0.04 eV.", "The defect is neutral at every Fermi level, with no level found in the gap. No positive state was found to be stable in the gap (though the crossing (+2/0) lies only 0.14 eV inside the valence band). No negative state was found to be stable in the gap (though the crossing (0/−2) lies only 0.04 eV inside the conduction band).", "Counting from the valence-band top, the study from r²SCAN+rVV10's energies, in the same gap, has (0/−2) at 1.28 eV.", "At a charge of 0, it has 2 Ge at 1.85 Å, where Te had 2 Ge at 2.62 Å, and lies 0.9 Å off the site."], "on_the_method": {"known_error": "This sort of defect wasn't checked systematically, but donors' levels deeper than 0.1 eV were 0.3 eV from measured ones on average, and anion vacancies' 0.5 eV."}}, "run_times": {"this_property": ["Our DFT code, r²SCAN single point (36 atoms, 8 k-points): 46 s on 4 vCPUs (AMD EPYC).", "Our DFT code, r²SCAN single point (36 atoms, 36 k-points): 34 s on 16 vCPUs (AMD EPYC).", "Our DFT code, r²SCAN single point with band energies, 4 runs (36 atoms, 8 k-points): from 39 s (bands at 14 k-points) to 1.8 min (bands at 53 k-points) on 16 vCPUs (AMD EPYC), summing to 4.3 min.", "Our DFT code, HSE06 single point with band energies (36 atoms, 4 k-points, bands at 3 k-points): 6.3 min on 32 vCPUs (Intel Xeon).", "Our DFT code, r²SCAN single point with band energies (36 atoms, 24 k-points, bands at 4 k-points): 44 s on 16 vCPUs (Intel Xeon).", "Our DFT code, r²SCAN DFPT Γ-point phonons, permittivity and Born charges with their ground state (36 atoms, 24 k-points, further k-points of its own for the field's response): 23 min on 16 vCPUs (Intel Xeon).", "pydefect, finite-size charge corrections, 20 runs: 2 to 3 s each on 4 vCPUs, summing to 44 s.", "Its runs, timed or not, include those on the perfect crystal, and the semilocal search for the defect's structures."]}}